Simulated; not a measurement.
{"step": "CH3CH2OH* → CH2CH2OH* + H*", "face": "W(110)", "about": "Part of a network of reactions for the thermal atomic layer deposition of W on itself. The slab was cut from the crystal at rev-vdW-DF2's lattice (a = 3.172 Å), and is 6.7 Å thick, with its lowest 50% of atoms held. In rev-vdW-DF2's tests of this slab with Cl, CO and an adatom, a finer k-mesh than the energies' moved an energy of adsorption by up to 0.04 eV (2.1%), a wider cell (where the site was the same) by 0.010 eV (0.5%), and more held layers by 0.02 eV (0.8%), where the percentages are of those energies' mean size.", "method": "Plane-wave PAW DFT in our DFT code. rev-vdW-DF2 made the structures and vibrations, from starts that learned potentials proposed, and r²SCAN+rVV10, optB88-vdW and RPBE are single points on those structures. optB88-vdW is close kin to rev-vdW-DF2, so their agreement shows little, and RPBE has no dispersion, so it binds large fragments too weakly. A star marks what is adsorbed. Each fragment is alone in its cell on a clean face, where a film that grows is crowded and rough. Energies are electronic, with no zero-point energy unless they say so. The slab is W64, with its lowest 32 atoms held, in a cell of 1.14 nm² by 25 Å, with a dipole correction. Its k-mesh is 3×3 for structures and 3×3 for energies, which are extrapolated from a Gaussian smearing of 0.2 eV. Each energy had a search for lower electronic states. rev-vdW-DF2's also tested for a magnet, and the other methods have spin only where it found one. Wavenumbers are with the slab held still, so by the reduced mass the stretch of a bond to one of its atoms is too low, by up to about half where that atom is much the lighter. Reactants and products are each at their lowest found, and apart, from runs that aren't among those timed here. Free molecules and solids were relaxed in rev-vdW-DF2 too, in cells and meshes of their own, and each method has one cutoff for them and the slab. Atoms count as bonded within 1.22 times the sum of their covalent radii plus 0.1 Å, and hollows of different stacking aren't told apart.", "search": "The learned potential PET-MAD began 18 scans and 40 guesses with the bonds half made, and refined the lowest, which it also tried at 24 other places. Another learned potential climbed from 32 copies of the lowest tops. DFT tried 3 of the lowest paths, and a lower one may exist. Moves between sites and conformers are taken to be faster than the step. One calculator jumped between all these structures, which is the likely cause of any warning on its trajectory's energy.", "known_errors": ["Against 15 barriers of small molecules on Ru, Rh, Ir and NiAl, derived from measurements (three are those of functionals that match molecular beams, one of them RPBE), the mean absolute error was 0.41 eV (46% of the mean size) in rev-vdW-DF2, 0.50 (55%) in r²SCAN+rVV10, 0.35 (39%) in optB88-vdW and 0.16 (18%) in RPBE. On average rev-vdW-DF2 put the 7 from the gas 0.56 eV (77%) too low, the 5 splittings on the surface 0.29 eV (31%) too low and the 3 recombinations 0.28 eV (22%) too high. In rev-vdW-DF2, 29 differences between them of over 0.2 eV (0.87 on average) were 58% off, and 86% had the right sign. So rev-vdW-DF2 missed our pass mark (0.2 eV and 25%, with differences under 50% off and 85% right in sign). RPBE met it. Trends between faces are barely tested. No measured case had a halogen, a precursor or a large ligand, or was on Mo or a silicide.", "A random 162 steps were searched again on PET-MAD alone, about three times as hard and from another seed. In rev-vdW-DF2 its top was over 0.1 eV lower (about 14% of a typical barrier) in 24, and that much higher in 11. Only 10 of the lower ones were converged saddles that lead to the products, and those were at most 0.5 eV lower.", "As a test of the program alone, VASP made r²SCAN+rVV10 single points on the same structures for 1099 steps of smaller fragments without spin. Its barriers differed from our DFT code's by a mean 0.004 eV (0.6% of their mean size), and by at most 0.03."], "outcome": "The top is a saddle that was converged on DFT's forces, with a negative curvature along its mode. DFT relaxations from its two sides gave the structures before and after it. Those could stop at 0.05 eV/Å, so either may be a shelf and no true minimum.", "top_above_the_reactants_eV": {"rev-vdW-DF2": 0.65, "r²SCAN+rVV10": 0.62, "optB88-vdW": 0.74, "RPBE": 0.91, "range": "0.29 eV, 40% of their mean size (0.12 eV without RPBE)"}, "top_above_the_free_molecule_eV": {"rev-vdW-DF2": -0.32, "r²SCAN+rVV10": -0.52, "optB88-vdW": -0.27, "RPBE": 0.64, "range": "1.16 eV, 265% of their mean size (0.25 eV without RPBE)", "signs": "differ, but only by RPBE's"}, "reaction_energy_eV": {"rev-vdW-DF2": -0.59, "r²SCAN+rVV10": -0.78, "optB88-vdW": -0.48, "RPBE": -0.26, "range": "0.52 eV, 99% of their mean size (0.30 eV without RPBE)", "signs": "agree"}, "rates": {"about": "By transition-state theory, at kT/h over the highest in free energy of the top and the two sides, with no tunnelling, diffusion or count of equivalent paths. Where two fragments meet, a constant is per site, and is to be multiplied by both coverages. The adsorbate's atoms vibrate harmonically on a rigid slab, with imaginary modes and those under 50 cm⁻¹ raised to that, which understates the entropy of what is loosely bound.", "°C": [200, 300, 400], "forward": {"rev-vdW-DF2_zero_point_change_to_the_top_eV": -0.15, "rev-vdW-DF2_prefactor_over_the_top_at_300_°C_per_s": "3.3e+11", "log10_rate_constant_per_s": {"rev-vdW-DF2": [6.2, 7.2, 7.8], "r²SCAN+rVV10": [6.5, 7.4, 8.0], "optB88-vdW": [5.2, 6.4, 7.1], "RPBE": [3.4, 4.9, 5.9], "range": [3.1, 2.5, 2.1], "range_without_RPBE": [1.3, 1.0, 0.9]}}, "backward": {"rev-vdW-DF2_zero_point_change_to_the_top_eV": 0.0, "rev-vdW-DF2_prefactor_over_the_top_at_300_°C_per_s": "1.2e+13", "log10_rate_constant_per_s": {"rev-vdW-DF2": [-0.2, 2.1, 3.8], "r²SCAN+rVV10": [-1.9, 0.7, 2.6], "optB88-vdW": [0.0, 2.3, 4.0], "RPBE": [0.6, 2.8, 4.4], "range": [2.5, 2.1, 1.8], "range_without_RPBE": [1.9, 1.6, 1.4]}}, "from_the_gas": {"about": "Of an ideal gas that is trapped at every collision, and then either leaves or takes this step, on 15 sites a nm².", "collisions_per_site_and_s_at_10_Pa": [12000.0, 11000.0, 10000.0], "log10_chance_per_collision": {"rev-vdW-DF2": [-0.6, -1.1, -1.5], "r²SCAN+rVV10": [0.0, -0.1, -0.3], "optB88-vdW": [-1.0, -1.6, -1.9], "RPBE": [-10.7, -9.5, -8.7], "range": [10.7, 9.4, 8.4], "range_without_RPBE": [1.0, 1.5, 1.6]}}}, "in_rev-vdW-DF2": {"apart": {"CH3CH2OH*": "O to 1 W", "CH2CH2OH*": "C to 2 W; H to 1 W; O to 1 W", "H*": "H to 3 W"}, "along_the_path": {"before": {"eV_against_the_top_on_the_structures_mesh": -0.64, "parting_C1–H2_Å": 1.1, "bonded": "O to 1 W"}, "top": {"eV_against_the_top_on_the_structures_mesh": 0.0, "parting_C1–H2_Å": 1.47, "bonded": "C to 1 W; H to 1 W; O to 1 W"}, "after": {"eV_against_the_top_on_the_structures_mesh": -0.87, "parting_C1–H2_Å": 2.54, "bonded": "C to 1 W; H to 3 W; O to 1 W"}}, "at_the_top": {"bonds_to_the_slab_Å": {"C1–W(s)": [2.46], "H2–W(s)": [1.84], "O8–W(s)": [2.24]}, "own_bonds_Å": {"C1–H3": 1.1, "C1–H4": 1.1, "C1–C5": 1.5, "C5–H6": 1.1, "C5–H7": 1.11, "C5–O8": 1.46, "O8–H9": 0.98}, "bader_charge_e": -0.35, "bader_charges_e": {"C1": -0.21, "H2": -0.14, "H3": 0.03, "H4": 0.04, "C5": 0.42, "H6": 0.02, "H7": 0.02, "O8": -1.1, "H9": 0.57}, "work_function_eV": {"clean": 5.02, "with_it": 4.12}, "d_band_centre_of_the_bonded_atoms_when_clean_eV": 0.0, "largest_move_of_a_slab_atom_Å": 0.11, "wavenumbers_cm-1": "1069i 81 123 148 240 278 317 392 468 534 755 864 899 1005 1085 1103 1186 1235 1366 1374 1436 1693 2882 2940 2963 2997 3562", "structure_Å": "C1 0.00 0.00 2.54; H2 -0.13 -1.00 1.48; H3 -0.76 -0.54 3.12; H4 -0.22 1.08 2.62; C5 1.37 -0.33 3.07; H6 1.49 -0.04 4.12; H7 1.60 -1.41 2.95; O8 2.35 0.44 2.30; H9 3.25 0.32 2.66; W(s) -0.27 0.21 0.10; W(s) 2.53 0.24 0.07"}}, "notes": ["No barrier was sought between the gas and its adsorbed state."], "run_times": ["a search for a fragment's poses with the learned potential PET-MAD (73 atoms): 358 s on 16 vCPUs (Intel Xeon).", "a search for a step's saddles with the learned potential PET-MAD (73 atoms): 511 s on 16 vCPUs (AMD EPYC).", "rev-vdW-DF2 search for a saddle and its ends in our DFT code, with the learned potential PET-MAD choosing the steps, 2 runs (73 atoms): 741 to 1,973 s each on 16 vCPUs (AMD EPYC, Intel Xeon).", "rev-vdW-DF2 relaxation of a slab in our DFT code (64 atoms): 78 s on 16 vCPUs (Intel Xeon).", "rev-vdW-DF2 single point on a slab in our DFT code, with a search for lower electronic states, 3 runs (64 to 73 atoms): 122 to 322 s each on 16 vCPUs (AMD EPYC, Intel Xeon).", "r²SCAN+rVV10 single point on a slab in our DFT code, with a search for lower electronic states, 2 runs (64 to 73 atoms): 151 to 353 s each on 16 vCPUs (AMD EPYC, Intel Xeon).", "optB88-vdW single point on a slab in our DFT code, with a search for lower electronic states, 2 runs (64 to 73 atoms): 45 to 272 s each on 16 vCPUs (AMD EPYC, Intel Xeon).", "RPBE single point on a slab in our DFT code, with a search for lower electronic states, 2 runs (64 to 73 atoms): 29 to 87 s each on 16 vCPUs (AMD EPYC, Intel Xeon).", "searches for saddles and their ends with a learned potential, and not DFT (73 atoms): 22 s on one shared H100.", "rev-vdW-DF2 force constants of an adsorbate by finite differences in our DFT code, 2 runs (73 atoms): 781 to 943 s each on 16 vCPUs (AMD EPYC)."]}